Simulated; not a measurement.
{"material": "YCu₂ on Ge(111)", "family": "metallic compounds on silicon and germanium", "design": {"semiconductor": "Ge", "face": "(111)", "contact": "YCu2"}, "name": "YCu₂ on Ge(111)", "semiconductor": "Ge", "semiconductor_face": "(111)", "contact": "YCu2", "contact_structure": "relaxed from COD 2310298", "contact_space_group": "Imma", "spin": "none, so any magnetic order is left out", "terminating_element": null, "segregated_element": null, "method": "Periodic cells of alternating semiconductor and contact, each with two interfaces and its own orientation of the contact, which takes the strain. The learned potential PET-MAD chose each cell's endings and arrangement. Our DFT code then relaxed all but the semiconductor's middle in r²SCAN (PAW, 480 eV). A barrier joins r²SCAN's Fermi level to the bulk's HSE06 band edges through the electrostatic potential in that middle, with spin–orbit coupling in the valence edge. It and the interface energy are means of the cell's two interfaces. The interface energy is against the bulk semiconductor and the strained contact, whose strain energy is the learned potential's, at the chemical potentials given, which are in the middle of any range that is left free, and against the pure element for any added atoms. That with no reservoir has each cell at the potentials that favour it least, of those that the two crystals allow. A relaxation has settled once its forces are under 0.12 eV/Å and the next step promises under 0.03 eV, or once they are under 0.35 eV/Å and two steps have gained under 0.03 eV.", "check_against_measurements": {"summary": "This method failed its comparison with measurements on such contacts. Against published barriers of 12 compound contacts on Si and Ge, half of them sputtered nitrides and most with one reading, it was 0.30 eV off (root mean square). The difference between two contacts was 0.36 eV off, which is worse than the 0.26 eV of predicting none, and had the right sign in only 7 of 18 pairs that differ by 0.2 eV or more. Three of the nitrides, including the worst miss, had an amorphous layer at the interface, which the calculation lacks, but it fails without them too. SiGe and interface energies are unchecked. So these values are this method's, and aren't known to be a real contact's.", "properties": {}}, "known_limit": "In the comparison with measurements, six of the seven contacts on Ge whose electron barriers were calculated under 0.35 eV measure 0.49 to 0.60 eV. So a low calculated electron barrier on Ge, or a high one for holes, is probably not a real contact's.", "notes": ["every interface is clean and at 0 K; the search lets the outer 3 to 4 Å of each crystal mix, which for a reactive metal can take up most or all of the contact, as that may be only 11 Å thick", "the search is short and can miss the lowest arrangement, and the barriers have no image lowering or band bending", "the k-mesh is shifted to leave out the zone's centre, so states at a band's very edge aren't sampled; a negative barrier means that the Fermi level lies in the band, and its size is rough", "VASP supplied the band edges' small steps from the k-mesh to the true extrema, and the spin–orbit shift"], "caution": "Some of these results are doubtful; see the notes after them.", "electron_barrier_eV": 0.52, "hole_barrier_eV": 0.14, "hse06_band_gap_eV": 0.65, "interface_energy_J_per_m2": -1.25, "interface_energy_with_no_reservoir_J_per_m2": -0.83, "values_are": "means over the cells", "cells_without_a_result": 0, "barrier_standard_error_eV": 0.1, "barrier_standard_error_is": "from the 0.14 eV by which such a contact's cells usually scatter", "chemical_potentials_against_the_elements_eV": {"Ge": 0.0, "Y": -0.39, "Cu": -0.19}, "cells": [{"contact_face": "(001)", "contact_strains_percent": [1.4, -6.0], "area_angstrom2": 55.8, "formula": "Cu24Ge56Y20", "electron_barrier_eV": 0.48, "hole_barrier_eV": 0.17, "interface_energy_J_per_m2": -1.45, "k_mesh": [4, 4, 1], "largest_force_eV_per_angstrom": 0.067, "relaxation_settled": true, "thickest_mixed_layer_angstrom": 1.9, "contact_atoms": 44, "contact_atoms_over_3.6_angstrom_from_the_semiconductors": 24, "structure_from_the_learned_potential": {"lattice_angstrom": [[8.027, 0.0, 0.0], [-4.013, 6.951, 0.0], [-1.839, 1.266, 37.939]], "species": ["Cu", "Cu", "Cu", "Cu", "Cu", "Cu", "Cu", "Cu", "Y", "Y", "Y", "Y", "Ge", "Ge", "Ge", "Ge", "Y", "Y", "Ge", "Ge", "Ge", "Ge", "Ge", "Ge", "Ge", "Ge", "Ge", "Ge", "Ge", "Ge", "Ge", "Ge", "Ge", "Ge", "Ge", "Ge", "Ge", "Ge", "Ge", "Ge", "Ge", "Ge", "Ge", "Ge", "Ge", "Ge", "Ge", "Ge", "Ge", "Ge", "Ge", "Ge", "Ge", "Ge", "Ge", "Ge", "Ge", "Ge", "Ge", "Ge", "Ge", "Ge", "Ge", "Ge", "Ge", "Ge", "Y", "Y", "Ge", "Ge", "Y", "Ge", "Ge", "Y", "Y", "Y", "Cu", "Cu", "Cu", "Cu", "Cu", "Cu", "Cu", "Cu", "Y", "Y", "Y", "Y", "Cu", "Cu", "Cu", "Cu", "Cu", "Cu", "Cu", "Cu", "Y", "Y", "Y", "Y"], "cartesian_positions_angstrom": [[-0.629, 6.583, -15.878], [1.376, 3.106, -15.88], [5.635, 0.928, -15.776], [3.628, 4.404, -15.776], [0.53, 4.935, -14.503], [2.537, 1.462, -14.503], [2.68, 6.174, -14.428], [4.687, 2.699, -14.428], [-0.429, 2.062, -13.948], [-2.437, 5.537, -13.948], [2.612, 3.819, -12.274], [4.618, 0.344, -12.276], [-0.28, 4.466, -12.212], [1.727, 0.99, -12.212], [5.49, 3.166, -12.114], [3.483, 6.641, -12.114], [-0.19, 2.2, -10.321], [-2.196, 5.676, -10.321], [2.033, 3.491, -8.917], [4.039, 0.015, -8.916], [3.97, 6.92, -8.538], [5.976, 3.445, -8.539], [2.058, 1.189, -7.817], [0.052, 4.662, -7.817], [3.921, 4.577, -7.769], [5.928, 1.101, -7.769], [2.007, 1.158, -5.325], [0.0, 4.634, -5.325], [6.02, 1.158, -5.325], [4.013, 4.634, -5.325], [4.013, 2.317, -4.506], [2.007, 5.793, -4.506], [0.0, 2.317, -4.506], [-2.007, 5.793, -4.506], [4.013, 2.317, -2.048], [2.007, 5.793, -2.048], [0.0, 2.317, -2.048], [-2.007, 5.793, -2.048], [-2.007, 3.476, -1.229], [-4.013, 6.951, -1.229], [2.007, 3.476, -1.229], [0.0, 6.951, -1.229], [6.02, 3.476, 1.229], [4.013, 6.951, 1.229], [2.007, 3.476, 1.229], [0.0, 6.951, 1.229], [0.0, 4.634, 2.048], [2.007, 1.158, 2.048], [4.013, 4.634, 2.048], [6.02, 1.158, 2.048], [0.0, 4.634, 4.506], [2.007, 1.158, 4.506], [4.013, 4.634, 4.506], [6.02, 1.158, 4.506], [2.007, 5.793, 5.325], [4.013, 2.317, 5.325], [-2.007, 5.793, 5.325], [0.0, 2.317, 5.325], [0.089, 2.37, 7.769], [-1.918, 5.846, 7.769], [3.956, 2.284, 7.818], [1.95, 5.759, 7.818], [0.038, 0.024, 8.534], [-1.968, 3.5, 8.534], [-0.031, 6.934, 8.916], [1.975, 3.458, 8.916], [6.207, 1.268, 10.319], [4.2, 4.743, 10.32], [-1.469, 3.789, 12.075], [0.538, 0.313, 12.075], [1.419, 3.139, 12.285], [4.306, 2.488, 12.232], [2.3, 5.963, 12.232], [-0.588, 6.614, 12.283], [6.489, 1.43, 13.937], [4.484, 4.906, 13.938], [-0.659, 4.254, 14.374], [1.346, 0.781, 14.374], [1.48, 5.496, 14.54], [3.488, 2.017, 14.54], [-1.396, 6.148, 15.684], [0.604, 2.669, 15.689], [2.803, 3.941, 15.919], [4.814, 0.468, 15.923], [3.685, 6.767, 16.885], [5.692, 3.29, 16.885], [2.667, 1.545, 17.387], [0.66, 5.02, 17.387], [-2.058, 5.769, 18.238], [-0.051, 2.292, 18.24], [5.461, 0.84, 18.326], [3.453, 4.316, 18.324], [4.417, 2.556, 19.681], [2.411, 6.031, 19.682], [0.929, 0.541, 19.614], [-1.079, 4.017, 19.613], [-0.318, 6.773, 20.574], [1.689, 3.297, 20.574], [6.706, 1.561, 21.03], [4.699, 5.037, 21.03]]}, "structure_relaxed_in_r2scan": {"lattice_angstrom": [[8.027, 0.0, 0.0], [-4.013, 6.951, 0.0], [-1.728, 1.343, 37.965]], "species": ["Cu", "Cu", "Cu", "Cu", "Cu", "Cu", "Cu", "Cu", "Y", "Y", "Y", "Y", "Ge", "Ge", "Ge", "Ge", "Y", "Y", "Ge", "Ge", "Ge", "Ge", "Ge", "Ge", "Ge", "Ge", "Ge", "Ge", "Ge", "Ge", "Ge", "Ge", "Ge", "Ge", "Ge", "Ge", "Ge", "Ge", "Ge", "Ge", "Ge", "Ge", "Ge", "Ge", "Ge", "Ge", "Ge", "Ge", "Ge", "Ge", "Ge", "Ge", "Ge", "Ge", "Ge", "Ge", "Ge", "Ge", "Ge", "Ge", "Ge", "Ge", "Ge", "Ge", "Ge", "Ge", "Y", "Y", "Ge", "Ge", "Y", "Ge", "Ge", "Y", "Y", "Y", "Cu", "Cu", "Cu", "Cu", "Cu", "Cu", "Cu", "Cu", "Y", "Y", "Y", "Y", "Cu", "Cu", "Cu", "Cu", "Cu", "Cu", "Cu", "Cu", "Y", "Y", "Y", "Y"], "cartesian_positions_angstrom": [[-0.729, 6.51, -15.934], [1.277, 3.034, -15.935], [5.564, 0.875, -15.763], [3.558, 4.351, -15.763], [0.497, 4.907, -14.553], [2.504, 1.432, -14.553], [2.686, 6.162, -14.409], [4.693, 2.687, -14.409], [-0.437, 2.051, -13.916], [-2.444, 5.527, -13.916], [2.624, 3.818, -12.23], [4.63, 0.342, -12.231], [-0.23, 4.484, -12.219], [1.776, 1.008, -12.219], [5.476, 3.149, -12.073], [3.469, 6.625, -12.073], [-0.176, 2.198, -10.327], [-2.182, 5.673, -10.327], [2.055, 3.496, -8.911], [4.061, 0.02, -8.91], [4.003, 6.939, -8.523], [6.01, 3.463, -8.523], [2.084, 1.196, -7.806], [0.078, 4.67, -7.806], [3.944, 4.593, -7.774], [5.951, 1.118, -7.774], [2.007, 1.158, -5.325], [0.0, 4.634, -5.325], [6.02, 1.158, -5.325], [4.013, 4.634, -5.325], [4.013, 2.317, -4.506], [2.007, 5.793, -4.506], [0.0, 2.317, -4.506], [-2.007, 5.793, -4.506], [4.013, 2.317, -2.048], [2.007, 5.793, -2.048], [0.0, 2.317, -2.048], [-2.007, 5.793, -2.048], [-2.007, 3.476, -1.229], [-4.013, 6.951, -1.229], [2.007, 3.476, -1.229], [0.0, 6.951, -1.229], [6.02, 3.476, 1.229], [4.013, 6.951, 1.229], [2.007, 3.476, 1.229], [0.0, 6.951, 1.229], [0.0, 4.634, 2.048], [2.007, 1.158, 2.048], [4.013, 4.634, 2.048], [6.02, 1.158, 2.048], [0.0, 4.634, 4.506], [2.007, 1.158, 4.506], [4.013, 4.634, 4.506], [6.02, 1.158, 4.506], [2.007, 5.793, 5.325], [4.013, 2.317, 5.325], [-2.007, 5.793, 5.325], [0.0, 2.317, 5.325], [0.07, 2.351, 7.773], [-1.937, 5.827, 7.773], [3.936, 2.276, 7.806], [1.93, 5.751, 7.806], [0.013, 0.007, 8.523], [-1.994, 3.482, 8.523], [-0.05, 6.926, 8.91], [1.956, 3.45, 8.91], [6.188, 1.266, 10.323], [4.182, 4.741, 10.323], [-1.465, 3.797, 12.042], [0.542, 0.321, 12.041], [1.397, 3.132, 12.252], [4.254, 2.464, 12.226], [2.247, 5.94, 12.225], [-0.61, 6.607, 12.251], [6.482, 1.432, 13.904], [4.475, 4.908, 13.904], [-0.643, 4.279, 14.353], [1.363, 0.804, 14.353], [1.536, 5.529, 14.574], [3.543, 2.053, 14.574], [-1.409, 6.152, 15.675], [0.597, 2.676, 15.676], [2.851, 3.978, 15.951], [4.858, 0.503, 15.952], [3.727, 6.798, 16.867], [5.733, 3.322, 16.867], [2.711, 1.583, 17.427], [0.705, 5.058, 17.427], [-2.029, 5.777, 18.257], [-0.022, 2.301, 18.256], [5.501, 0.878, 18.353], [3.494, 4.353, 18.353], [4.442, 2.581, 19.678], [2.435, 6.056, 19.678], [0.914, 0.522, 19.597], [-1.093, 3.998, 19.597], [-0.315, 6.769, 20.533], [1.692, 3.294, 20.533], [6.703, 1.557, 21.08], [4.697, 5.032, 21.079]]}}, {"contact_face": "(101)", "contact_strains_percent": [1.4, -4.5], "area_angstrom2": 55.8, "formula": "Cu24Ge56Y19", "electron_barrier_eV": 0.55, "hole_barrier_eV": 0.1, "interface_energy_J_per_m2": -1.04, "k_mesh": [4, 4, 1], "largest_force_eV_per_angstrom": 0.057, "relaxation_settled": true, "thickest_mixed_layer_angstrom": 1.9, "contact_atoms": 43, "contact_atoms_over_3.6_angstrom_from_the_semiconductors": 24, "structure_from_the_learned_potential": {"lattice_angstrom": [[0.0, 6.951, 0.0], [-8.027, 0.0, 0.0], [-2.164, 1.53, 37.597]], "species": ["Cu", "Cu", "Cu", "Cu", "Cu", "Cu", "Cu", "Cu", "Y", "Y", "Ge", "Y", "Ge", "Y", "Ge", "Ge", "Y", "Ge", "Ge", "Ge", "Ge", "Ge", "Ge", "Ge", "Ge", "Ge", "Ge", "Ge", "Ge", "Ge", "Ge", "Ge", "Ge", "Ge", "Ge", "Ge", "Ge", "Ge", "Ge", "Ge", "Ge", "Ge", "Ge", "Ge", "Ge", "Ge", "Ge", "Ge", "Ge", "Ge", "Ge", "Ge", "Ge", "Ge", "Ge", "Ge", "Ge", "Ge", "Ge", "Ge", "Ge", "Ge", "Ge", "Ge", "Ge", "Y", "Y", "Y", "Ge", "Ge", "Ge", "Ge", "Y", "Y", "Y", "Cu", "Cu", "Cu", "Cu", "Cu", "Cu", "Cu", "Cu", "Y", "Y", "Y", "Y", "Cu", "Cu", "Cu", "Cu", "Cu", "Cu", "Cu", "Cu", "Y", "Y", "Y", "Y"], "cartesian_positions_angstrom": [[-4.006, 0.888, -15.558], [-7.983, 4.456, -15.406], [0.02, 0.037, -15.211], [-3.975, 5.76, -14.362], [-2.118, 0.448, -14.059], [-5.873, 0.468, -14.048], [-1.79, 4.898, -13.882], [-6.195, 4.941, -13.794], [-4.027, 2.895, -13.534], [-7.996, 2.567, -13.39], [-2.046, 1.332, -11.826], [-0.006, 6.157, -11.839], [-5.978, 1.323, -11.794], [-4.012, 6.085, -11.594], [-1.907, 3.863, -11.408], [-6.117, 3.857, -11.37], [-3.999, 2.316, -9.946], [-8.021, 0.038, -8.927], [-1.842, 3.542, -8.663], [-6.165, 3.54, -8.655], [-4.008, 6.833, -8.65], [-6.077, 1.103, -7.813], [-1.936, 1.104, -7.81], [-4.005, 4.593, -7.769], [-8.018, 4.824, -7.761], [-6.02, 1.158, -5.325], [0.0, 4.634, -5.325], [-2.007, 1.158, -5.325], [-4.013, 4.634, -5.325], [-4.013, 2.317, -4.506], [-6.02, 5.793, -4.506], [0.0, 2.317, -4.506], [-2.007, 5.793, -4.506], [-4.013, 2.317, -2.048], [-6.02, 5.793, -2.048], [0.0, 2.317, -2.048], [-2.007, 5.793, -2.048], [-2.007, 3.476, -1.229], [-4.013, 6.951, -1.229], [-6.02, 3.476, -1.229], [0.0, 6.951, -1.229], [-2.007, 3.476, 1.229], [-4.013, 6.951, 1.229], [-6.02, 3.476, 1.229], [0.0, 6.951, 1.229], [0.0, 4.634, 2.048], [-2.007, 1.158, 2.048], [-4.013, 4.634, 2.048], [-6.02, 1.158, 2.048], [0.0, 4.634, 4.506], [-2.007, 1.158, 4.506], [-4.013, 4.634, 4.506], [-6.02, 1.158, 4.506], [-6.02, 5.793, 5.325], [0.0, 2.317, 5.325], [-2.007, 5.793, 5.325], [-4.013, 2.317, 5.325], [-4.019, 2.208, 7.774], [-8.036, 2.209, 7.774], [-2.008, 5.842, 7.814], [-6.031, 5.841, 7.812], [-6.028, 3.425, 8.545], [-2.015, 3.43, 8.552], [-4.023, 0.002, 8.891], [-8.035, 0.017, 8.916], [-8.029, 4.383, 10.368], [-4.03, 4.362, 10.392], [-4.017, 0.724, 12.076], [-2.005, 5.474, 12.213], [-2.064, 2.899, 12.234], [-5.984, 2.908, 12.26], [-6.04, 5.476, 12.26], [-8.027, 0.728, 12.313], [-0.041, 4.049, 14.03], [-3.999, 4.43, 14.171], [-1.786, 6.501, 14.418], [-6.296, 6.462, 14.504], [-2.17, 1.999, 14.555], [-5.904, 1.993, 14.565], [-4.061, 0.354, 14.907], [-8.051, 1.474, 15.705], [-0.06, 5.935, 16.054], [-4.024, 2.404, 16.123], [-6.306, 3.776, 17.135], [-2.305, 0.288, 17.19], [-1.776, 3.734, 17.34], [-5.833, 0.316, 17.322], [-0.075, 1.653, 18.344], [-4.076, 5.098, 18.404], [-4.038, 2.436, 18.524], [-0.04, 5.804, 18.486], [-6.123, 5.083, 19.794], [-2.09, 1.674, 19.802], [-2.135, 5.818, 19.734], [-6.176, 2.436, 19.65], [-0.408, 3.742, 20.874], [-4.366, 0.322, 20.86], [-3.888, 3.794, 21.054], [-7.904, 0.284, 20.997]]}, "structure_relaxed_in_r2scan": {"lattice_angstrom": [[0.0, 6.951, 0.0], [-8.027, 0.0, 0.0], [-2.136, 1.484, 37.592]], "species": ["Cu", "Cu", "Cu", "Cu", "Cu", "Cu", "Cu", "Cu", "Y", "Y", "Ge", "Y", "Ge", "Y", "Ge", "Ge", "Y", "Ge", "Ge", "Ge", "Ge", "Ge", "Ge", "Ge", "Ge", "Ge", "Ge", "Ge", "Ge", "Ge", "Ge", "Ge", "Ge", "Ge", "Ge", "Ge", "Ge", "Ge", "Ge", "Ge", "Ge", "Ge", "Ge", "Ge", "Ge", "Ge", "Ge", "Ge", "Ge", "Ge", "Ge", "Ge", "Ge", "Ge", "Ge", "Ge", "Ge", "Ge", "Ge", "Ge", "Ge", "Ge", "Ge", "Ge", "Ge", "Y", "Y", "Y", "Ge", "Ge", "Ge", "Ge", "Y", "Y", "Y", "Cu", "Cu", "Cu", "Cu", "Cu", "Cu", "Cu", "Cu", "Y", "Y", "Y", "Y", "Cu", "Cu", "Cu", "Cu", "Cu", "Cu", "Cu", "Cu", "Y", "Y", "Y", "Y"], "cartesian_positions_angstrom": [[-4.006, 0.879, -15.577], [-7.985, 4.462, -15.405], [0.015, 0.079, -15.255], [-3.975, 5.717, -14.391], [-2.124, 0.451, -14.084], [-5.867, 0.472, -14.077], [-1.777, 4.914, -13.89], [-6.204, 4.956, -13.821], [-4.03, 2.92, -13.551], [-7.998, 2.529, -13.412], [-2.033, 1.326, -11.845], [-0.004, 6.139, -11.822], [-5.98, 1.314, -11.819], [-4.008, 6.101, -11.591], [-1.902, 3.857, -11.399], [-6.111, 3.855, -11.373], [-4.002, 2.293, -9.97], [-8.025, 0.04, -8.93], [-1.856, 3.54, -8.65], [-6.156, 3.544, -8.644], [-4.007, 6.829, -8.64], [-6.075, 1.095, -7.802], [-1.944, 1.095, -7.796], [-4.005, 4.575, -7.766], [-8.023, 4.824, -7.758], [-6.02, 1.158, -5.325], [0.0, 4.634, -5.325], [-2.007, 1.158, -5.325], [-4.013, 4.634, -5.325], [-4.013, 2.317, -4.506], [-6.02, 5.793, -4.506], [0.0, 2.317, -4.506], [-2.007, 5.793, -4.506], [-4.013, 2.317, -2.048], [-6.02, 5.793, -2.048], [0.0, 2.317, -2.048], [-2.007, 5.793, -2.048], [-2.007, 3.476, -1.229], [-4.013, 6.951, -1.229], [-6.02, 3.476, -1.229], [0.0, 6.951, -1.229], [-2.007, 3.476, 1.229], [-4.013, 6.951, 1.229], [-6.02, 3.476, 1.229], [0.0, 6.951, 1.229], [0.0, 4.634, 2.048], [-2.007, 1.158, 2.048], [-4.013, 4.634, 2.048], [-6.02, 1.158, 2.048], [0.0, 4.634, 4.506], [-2.007, 1.158, 4.506], [-4.013, 4.634, 4.506], [-6.02, 1.158, 4.506], [-6.02, 5.793, 5.325], [0.0, 2.317, 5.325], [-2.007, 5.793, 5.325], [-4.013, 2.317, 5.325], [-4.014, 2.217, 7.774], [-8.034, 2.223, 7.775], [-2.002, 5.85, 7.802], [-6.03, 5.849, 7.807], [-6.02, 3.431, 8.532], [-2.014, 3.44, 8.535], [-4.015, -0.009, 8.883], [-8.031, 0.02, 8.913], [-8.026, 4.371, 10.344], [-4.023, 4.33, 10.396], [-4.012, 0.701, 12.028], [-1.997, 5.47, 12.214], [-2.055, 2.873, 12.243], [-5.976, 2.893, 12.269], [-6.04, 5.486, 12.25], [-8.03, 0.692, 12.231], [-0.035, 4.031, 14.031], [-3.991, 4.455, 14.192], [-1.771, 6.482, 14.435], [-6.312, 6.43, 14.52], [-2.189, 1.988, 14.57], [-5.908, 1.964, 14.558], [-4.063, 0.308, 14.932], [-8.049, 1.441, 15.697], [-0.059, 5.902, 16.072], [-4.048, 2.379, 16.135], [-6.315, 3.777, 17.137], [-2.315, 0.284, 17.199], [-1.812, 3.758, 17.321], [-5.839, 0.294, 17.349], [-0.082, 1.661, 18.338], [-4.078, 5.105, 18.422], [-4.045, 2.407, 18.532], [-0.055, 5.811, 18.492], [-6.118, 5.106, 19.77], [-2.08, 1.697, 19.772], [-2.128, 5.811, 19.732], [-6.165, 2.397, 19.625], [-0.363, 3.748, 20.881], [-4.326, 0.319, 20.864], [-3.881, 3.792, 21.06], [-7.895, 0.284, 20.982]]}}], "notes_on_the_results": {"notes": ["in all of its cells the two crystals have mixed, so the interface isn't abrupt: the barrier there is that of the mixed layer found, and not of the contact's own crystal and face, and the interface energy includes the heat of that reaction, as far as this thin cell and short search let it go", "the search could add or remove atoms at the chemical potentials given, as if from a reservoir, and the interface energy includes what that gained; had the two crystals been their only source, with pure elements left over, the same cells would give −0.83 J/m², or less if those elements reacted in turn"]}, "run_times": ["structure search with the learned potential PET-MAD, 6 runs (99 to 159 atoms): 380 to 1,058 s each on 16 vCPUs (AMD EPYC).", "r²SCAN relaxation in our DFT code, 2 runs (99 to 100 atoms): 77 to 92 s each on 16 vCPUs (AMD EPYC).", "r²SCAN single point in our DFT code (100 atoms): 468 s on 16 vCPUs (AMD EPYC).", "r²SCAN single point in our DFT code (99 atoms): 118 s on 16 vCPUs (AMD EPYC)."]}